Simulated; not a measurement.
{"formula": "KInS2", "space_group": "C2/c", "property": "relaxed structure and ground state", "method": {"name": "LDA", "program": "dft", "in_general": "The crystal is relaxed with density functional theory in a plane-wave PAW code, using LDA, the local density approximation, with spin. DFT starts from a learned potential's guess (PET-MAD or PET-OMat) where that lies near the starting structure, and from the starting structure too where the guess goes far. A few collinear magnetic orders are tried wherever a moment survives, and the relaxation keeps the starting symmetry unless such an order lowers it. All this is at 0 K, for perfectly ordered crystals, without zero-point energy, spin–orbit coupling, a Hubbard U or long-range dispersion forces.", "caveats": ["Its PAW files were made for PBE, and in tests two programs' LDA formation energies typically differed by 0.01 eV per atom, and by 0.02 in oxides."]}, "values": {"volume_Å3_per_atom": 26.27, "density_g_per_cm3": 3.45, "formation_energy_eV_per_atom": -0.984, "band_gap_eV": 2.08, "least_direct_gap_eV": 2.08, "magnetic_order": "none"}, "structure": {"cell": {"a": 10.815, "b": 10.813, "c": 14.733, "beta": 102.6}, "sites": [["K", "8f", 0.0492, 0.2059, 0.3818], ["K", "8f", 0.2017, 0.461, 0.1202], ["In", "8f", 0.0991, 0.1783, 0.6556], ["In", "8f", 0.1513, 0.4268, 0.85], ["S", "4e", 0, 0.4359, 0.25], ["S", "4e", 0, 0.9609, 0.25], ["S", "8f", 0.0382, 0.3177, 0.951], ["S", "8f", 0.2031, 0.066, 0.5495], ["S", "8f", 0.2345, 0.2028, 0.2395]], "relaxed_in": "LDA", "starting_structure": "a measured one from the Crystallography Open Database", "before_relaxation": {"space_group": "C2/c", "cell": {"a": 11.003, "b": 10.995, "c": 15.021, "beta": 100.6}, "sites": [["K", "8f", 0.0342, 0.1874, 0.384], ["K", "8f", 0.2168, 0.4382, 0.1165], ["In", "8f", 0.1004, 0.1885, 0.6552], ["In", "8f", 0.1478, 0.4361, 0.8448], ["S", "4e", 0, 0.4284, 0.25], ["S", "4e", 0, 0.9487, 0.25], ["S", "8f", 0.0485, 0.3129, 0.9464], ["S", "8f", 0.2017, 0.0643, 0.5557], ["S", "8f", 0.2403, 0.1879, 0.2494]]}}, "measured": ["Measured at an unlisted temperature: a = 11.003 Å, b = 10.995 Å, c = 15.021 Å and β = 100.60° (Eisenmann and Hofmann, Zeitschrift für Kristallographie 195, 318, 1991; COD 8104474). The relaxed volume is 5.9% smaller. In the measured cell, the relaxed fractional coordinates put the farthest atom 0.31 Å from its measured place."], "notes_on_the_results": {"notes": ["Relaxed KInS₂: space group C2/c, 32 atoms in the primitive cell, 26.27 Å³ per atom, 3.45 g/cm³", "Neighbours: K1 has 7 S at 3.06 to 3.62 Å [1 more S at 4.28 Å]. K2 has 7 S at 3.12 to 3.52 Å. In1 and In2 have 4 S at 2.43 to 2.46 Å [InS₄ tetrahedron, angles 101 to 118°]. S1, S2 and S5 have 2 In at 2.44 to 2.46 Å (104 to 105° apart) and 4 K at 3.13 to 3.37 Å. S3 and S4 have 2 In at 2.43 to 2.44 Å (103 to 104° apart) and 3 K (2 at 3.06 to 3.13 and 1 at 3.52 to 3.62 Å). The shortest K–In distance is 3.75 Å, K–K 3.78 Å and In–In 3.80 Å.", "Formation energy: −0.984 eV per atom, from bcc K (space group Im-3m), tetragonal In (space group I4/mmm) and orthorhombic S₈ (space group Fddd).", "Magnetism: no moments survive from a start with parallel spins.", "Band gap (LDA): 2.08 eV, direct, at Γ."]}, "run_times": {"this_calculation": ["The learned potential PET-MAD, first guess at the structure, which DFT may not use (32 atoms): 13 s on 4 vCPUs (AMD EPYC).", "LDA single point, 2 runs (32 atoms): 17 s (48 k-points) and 26 s (16 k-points, spin-polarised) on 16 vCPUs (Intel Xeon).", "LDA relaxation (32 atoms, 16 k-points, 7 steps): 10 s on 16 vCPUs (AMD EPYC).", "LDA single point with band energies (32 atoms, 16 k-points, bands at 51 k-points): 17 s on 16 vCPUs (AMD EPYC).", "LDA single point with band energies (32 atoms, 16 k-points, bands at 5 k-points): 22 s on 4 vCPUs (Intel Xeon).", "Together these used 21 vCPU-minutes."]}}